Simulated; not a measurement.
{"formula": "KTaN2", "space_group": "I-42d", "property": "relaxed structure and formation energy", "method": {"name": "r²SCAN", "program": "dft", "known_error": "On compounds other than oxides and halides in our tests, it missed measured formation enthalpies by 0.06 eV per atom and volumes by 1.6% on average. Its competing phases and elements may have used any of our builds. Put on one zero, their energies agreed within 0.13 meV per atom in nine of ten, but about one magnetic run in fifty ended in another state."}, "notes": ["A learned potential took the relaxation's first steps, and DFT finished it. No distortion of lower symmetry was looked for, except any that an order of spins or orbitals brings, so the crystal may be unstable against one.", "The values with spin–orbit coupling rest on a further run, with no atom moved. All the others leave it out.", "The hull is built from a list of measured and predicted phases of these elements, in the same method. Most of those were relaxed by a learned potential and then loosely by DFT, which in a few left the potential's cell as it was.", "In our tests the cohesive energies of 22 transition metals missed by 0.4 eV per atom on average, and a compound carries its elements' errors in proportion.", "The formation energy is relative to bcc K, bcc Ta and N₂ molecules.", "The gap in r²SCAN is typically 20 to 30% too narrow, by our tests."], "structure": {"cell": {"a": 5.835, "c": 8.633}, "sites": [["K", "4a", 0, 0, 0], ["Ta", "4b", 0, 0, 0.5], ["N", "8d", 0.386, 0.25, 0.125]], "relaxed_in": "r²SCAN", "before_relaxation": {"source": "a calculated one from the Alexandria database", "space_group": "I-42d", "cell": {"a": 5.875, "c": 8.777}, "sites": [["K", "4a", 0, 0, 0], ["Ta", "4b", 0, 0, 0.5], ["N", "8d", 0.3877, 0.25, 0.125]]}}, "values": {"formation_energy_eV_per_atom": -1.113, "energy_above_hull_meV_per_atom": 7, "cohesive_energy_eV_per_atom": 5.71, "band_gap_eV": 3.07, "gap_is_direct": true, "least_direct_gap_eV": 3.07, "density_g_per_cm3": 5.61, "volume_Å3_per_atom": 18.37, "magnetic_order": "none", "formation_energy_with_spin_orbit_eV_per_atom": -1.11, "band_gap_with_spin_orbit_eV": 3.05, "least_direct_gap_with_spin_orbit_eV": 3.05, "dimensions_of_bonding": 3, "is_polar": false, "nearest_neighbours_Å": {"Ta–N": 1.93, "K–N": 2.89}, "neighbours": {"K": "8 N (4 at 2.89 and 4 at 3.61 Å), 4 K at 3.63 Å and 4 Ta at 3.63 Å [4 more N at 4.02 Å]", "Ta": "4 N at 1.93 Å, 4 K at 3.63 Å and 4 Ta at 3.63 Å [TaN₄ tetrahedron]", "N": "2 Ta at 1.93 Å (140° apart) and 4 K (2 at 2.89 and 2 at 3.61 Å)"}, "lowest_mixture_of_other_formulas": [{"formula": "Ta3N5", "space_group": "Cmcm", "share_of_atoms": 0.667, "formation_energy_eV_per_atom": -1.274, "structure_is_from": "the Materials Project"}, {"formula": "K", "share_of_atoms": 0.208}, {"formula": "KN2", "space_group": "C2/m", "share_of_atoms": 0.125, "formation_energy_eV_per_atom": -0.21, "structure_is_from": "Alexandria"}], "energy_above_that_mixture_meV_per_atom": -237}, "measured": ["Measured on KTaN2 (Pbca): band gap 2.5 eV (powder, diffuse reflectance)."], "notes_on_the_results": {"notes": ["Through its 4 N, Ta shares corners with 4 Ta (Ta–N–Ta 140°). That count leaves out K.", "The crystal lies 7 meV per atom above another structure of this formula, one from the Materials Project in space group Pbca. That structure has a formation energy of −1.119 eV per atom and 18.3 Å³ per atom, and is listed with 64 atoms in its primitive cell. On its own mesh of k-points, that structure's gap is 3.1 eV in r²SCAN.", "The relaxed crystal is itself among the listed phases, one built by analogy with a form of CsTaN₂.", "No moments survive from a start with parallel spins.", "The band gap is direct, at Γ."]}, "run_times": {"relaxation_and_ground_state": ["The learned potential PET-MAD, first guess at the structure, which DFT may not use (8 atoms): 14 s on 4 vCPUs (Intel Xeon).", "r²SCAN single point, 3 runs (8 atoms): from 5 s (75 k-points) to 18 s (245 k-points) on 4 vCPUs (Intel Xeon), summing to 36 s.", "r²SCAN relaxation (8 atoms, 75 k-points, 4 steps): 11 s on 4 vCPUs (Intel Xeon).", "r²SCAN single point with band energies, 2 runs (8 atoms, 75 k-points): 6 s (bands at 3 k-points) and 15 s (bands at 59 k-points) on 4 vCPUs (Intel Xeon).", "r²SCAN+SOC single point with band energies (8 atoms, 75 k-points, bands at 9 k-points): 12 s on 4 vCPUs (Intel Xeon).", "Together these used 6.3 vCPU-minutes."]}}